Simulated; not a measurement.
{"formula": "ZrO2", "space_group": "Pbca", "property": "surface energy and band edges", "of": {"face": "(0 1 0)", "termination": "O, with Zr at 0.96 Å, O at 1.90 Å and O at 2.35 Å beneath it as cut"}, "method": {"name": "r²SCAN on a slab, with HSE06 for the band edges that are marked so", "program": "dft", "known_error": "In our tests on ten faces, ionisation energies were on average 0.4 eV off in HSE06 and 0.8 in r²SCAN, and up to 1.1 and 1.7 too low (MgO), and seven faces' affinities 0.3 and 0.4 eV off on average, and up to 0.9 and 1.2; the surface energy is untested."}, "notes": ["The band edges are the crystal's own, and leave out the face's states in the gap.", "The cut breaks 14.9 Zr–O (2.05 Å) bonds per nm², for the two new faces together.", "The slab is bare and stoichiometric. A learned potential (PET-OMat) chose its cut and starting positions, from which r²SCAN relaxed it, with its middle held. A reconstruction may have been missed.", "The remaining notes are on the crystal's structure and ground state.", "The gap in r²SCAN is typically 20 to 30% too narrow, by our tests."], "structure": {"cell": {"a": 5.099, "b": 10.092, "c": 5.27}, "sites": [["Zr", "8c", 0.247, 0.1156, 0.0342], ["O", "8c", 0.0021, 0.0222, 0.7388], ["O", "8c", 0.1277, 0.7104, 0.3742]], "relaxed_in": "r²SCAN", "starting_structure": "a calculated one from the Materials Project", "slab": {"atoms": 72, "thickness_A": 30.3, "surface_cell": {"a": 5.1, "b": 5.27, "gamma": 90.0}}}, "values": {"surface_energy_J_per_m2": 1.87, "ionisation_energy_eV": 7.7, "electron_affinity_eV": 3.42, "ionisation_energy_hse06_eV": 8.47, "electron_affinity_hse06_eV": 3.09, "gap_at_face_eV": 3.97, "filled_surface_states_above_valence_top_eV": 0.31, "tensile_surface_stress_averaged_over_directions_N_per_m": -1.0, "outer_atoms_move_out_from_slab_middle_A": {"O": -0.01}}, "measured": ["Measured on ZrO2 (phase not stated): electron affinity 2.4 eV.", "Measured on ZrO2 (phase not stated): electron affinity 2.5 eV.", "Measured on ZrO2 (phase not stated): electron affinity 2.07 eV.", "Measured on ZrO2 (monoclinic, P21/c): mean surface energy 3.4 J/m² (surface enthalpy, anhydrous surface, averaged over facets, calorimetry on nanoparticles).", "Measured on ZrO2 (monoclinic, P21/c): mean surface energy 1.9 J/m² (surface enthalpy, derived from calorimetric data)."], "ground_state": {"method": "r²SCAN", "program": "dft", "energy_above_hull_meV_per_atom": 13, "magnetic_order": "none"}, "notes_on_the_results": {"notes": ["The remaining notes are on the crystal's structure and ground state.", "The crystal lies 13 meV per atom above another structure of this formula, a measured one (COD 2300296) in space group P2_1/c."]}, "run_times": {"this_property": ["The learned potential PET-OMat, first guess at the structure, which DFT may not use (24 atoms): 10 s on 4 vCPUs (AMD EPYC).", "The learned potential PET-OMat, screening and relaxations of candidate slabs, 4 runs: from 94 s (at most 128 atoms, 1 face) to 7.4 min (at most 128 atoms, 12 faces) on 16 vCPUs (AMD EPYC), summing to 16 min.", "r²SCAN relaxation in a fixed cell, 6 runs (cell with vacuum): from 22 s (48 atoms, 8 k-points, 5 steps) to 71 s (144 atoms, 6 k-points, 5 steps) on 16 vCPUs (AMD EPYC), summing to 4.5 min.", "r²SCAN single point, 5 runs (cell with vacuum): from 17 s (96 atoms, 2 k-points) to 59 s (144 atoms, 6 k-points) on 16 vCPUs (AMD EPYC), summing to 2.6 min.", "r²SCAN single point, 7 runs: from 13 s (24 atoms, 54 k-points) to 50 s (48 atoms, 16 k-points, cell with vacuum) on 4 vCPUs (AMD EPYC), summing to 3.1 min.", "r²SCAN single point with band energies, 3 runs (cell with vacuum): from 73 s (72 atoms, 8 k-points, bands at 18 k-points) to 1.7 min (144 atoms, 6 k-points, bands at 17 k-points) on 16 vCPUs (AMD EPYC), summing to 4.2 min.", "r²SCAN single point with band energies, 2 runs (24 atoms, bands at 1 k-point): 8 s (18 k-points) and 8 s (24 k-points) on 4 vCPUs (AMD EPYC).", "HSE06 single point with band energies (24 atoms, 18 k-points, bands at 3 k-points): 28 s on 16 vCPUs (Intel Xeon).", "HSE06 single point, 3 runs (cell with vacuum): from 3.5 min (48 atoms, 9 k-points) to 25 min (96 atoms, 2 k-points) on 16 vCPUs (AMD EPYC), summing to 37 min.", "Together these used 18 vCPU-hours.", "These runs were for 3 cuts of its faces together."]}}